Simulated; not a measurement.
{"formula": "MgIn2O4", "space_group": "P4_122", "property": "Bader charges", "method": {"name": "r²SCAN, with Bader's analysis of the density", "program": "our DFT code", "known_error": "In our tests on over 100 crystals, our DFT code's and VASP's mean charges of an element differed by 0.01 e in the median, and by about 0.3 e at most, in perchlorates, where our DFT code's match a calculation with all the electrons."}, "notes": ["Sites are numbered by element in the order of the structure's list, and are given only where an element's atoms differ by 0.05 e or more.", "A Bader charge is not an oxidation state: in a salt it's usually smaller, and in an alloy it also counts how the atoms share the space.", "Our own script averages the atoms' charges, and gives any maximum of the density on a bond between two like atoms of a non-metal or metalloid to those atoms.", "The remaining notes are on the crystal's structure and ground state.", "The gap of an oxide of Zn, Cd, In or tetravalent Sn in r²SCAN is often half the real one."], "structure": {"cell": {"a": 6.278, "c": 8.883}, "sites": [["Mg", "4a", 0, 0.2371, 0], ["In", "4b", 0.5, 0.2374, 0], ["In", "4c", 0.2485, 0.2485, 0.375], ["O", "8d", 0.0137, 0.2434, 0.7644], ["O", "8d", 0.2447, 0.4752, 0.9946]], "relaxed_in": "r²SCAN", "starting_structure": "a calculated one from the Open Quantum Materials Database"}, "values": {"mean_charges_e": {"Mg": 1.76, "In": 1.9, "O": -1.39}, "charges_of_unlike_sites_e": {"In1": 1.94, "In2": 1.86, "O1": -1.42, "O2": -1.36}, "mean_basin_volumes_Å3": {"Mg": 4.6, "In": 13.1, "O": 14.2}}, "ground_state": {"method": "r²SCAN", "program": "our DFT code", "energy_above_hull_meV_per_atom": 27, "magnetic_order": "none"}, "run_times": {"this_property": ["Our DFT code, r²SCAN single point with Bader charges (28 atoms, 108 k-points): 43 s on 4 vCPUs (AMD EPYC)."]}}